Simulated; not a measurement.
{"series": "Ions by the loss of Br from GeHₙBr2, in the gas", "what_changes": "the number of H ligands, n", "about": "These values are gathered from the members' own records, and the series may have further members that aren't given here. A pair of members is compared in the methods that have both. The methods disagree on it if two put it in opposite orders, each by more than any stated margin, and it's otherwise too close to tell if one is within that margin. Signs are counted likewise. A percentage is null where the mean size is within the margin. Agreement between methods doesn't show that they're right.", "quantities": [{"quantity": "the threshold at 0 K of dissociative attachment, with the electron on what is lost, in eV", "methods_and_checks": ["A threshold is the least energy that an electron has to bring for the parts at rest, with no barrier or resonance calculated, and a negative one means that the step gives out energy. Single points in PySCF, in a triple-zeta basis with diffuse functions (quadruple zeta for CCSD(T)), on ωB97X-D3(BJ) structures, with a shared spin–orbit shift and, unless the value is vertical, zero-point energy. A member may never have been made. Each ion has the lowest form that any start reached. Other isomers weren't searched for, and may lie lower. Thresholds of attachment aren't checked against measurements."], "members": [{"member": "e⁻ + GeBr2 → GeBr + Br⁻", "ωB97M-V": 0.11, "PBE0-D3(BJ)": 0.2, "r²SCAN-D4": 0.19, "B2GP-PLYP-D3(BJ)": 0.2, "CCSD(T)": 0.1}, {"member": "e⁻ + GeHBr2 → GeHBr + Br⁻", "ωB97M-V": -1.33, "PBE0-D3(BJ)": -1.1, "r²SCAN-D4": -1.05, "B2GP-PLYP-D3(BJ)": -1.19, "CCSD(T)": -1.31}, {"member": "e⁻ + GeH2Br2 → GeH2Br + Br⁻", "ωB97M-V": 0.11, "PBE0-D3(BJ)": 0.16, "r²SCAN-D4": 0.08, "B2GP-PLYP-D3(BJ)": 0.2, "CCSD(T)": 0.16}], "agreement": {"margin": 0.05, "all methods": {"on_each_member's_sign": {"agree": 3, "disagree": 0}, "on_each_pair's_order": {"agree": 2, "disagree": 1}}, "PBE0-D3(BJ) against ωB97M-V": {"on_each_member's_sign": {"agree": 3, "disagree": 0}, "on_each_pair's_order": {"agree": 2, "disagree": 0, "too_close_to_tell": 1}, "mean_difference": 0.123, "mean_absolute_difference_as_percent_of_the_mean_size": 23.9, "mean_absolute_difference_in_changes_between_members_as_percent_of_their_mean_size": 12.5}, "r²SCAN-D4 against ωB97M-V": {"on_each_member's_sign": {"agree": 3, "disagree": 0}, "on_each_pair's_order": {"agree": 2, "disagree": 0, "too_close_to_tell": 1}, "mean_difference": 0.11, "mean_absolute_difference_as_percent_of_the_mean_size": 25.2, "mean_absolute_difference_in_changes_between_members_as_percent_of_their_mean_size": 21.5}, "B2GP-PLYP-D3(BJ) against ωB97M-V": {"on_each_member's_sign": {"agree": 3, "disagree": 0}, "on_each_pair's_order": {"agree": 2, "disagree": 0, "too_close_to_tell": 1}, "mean_difference": 0.107, "mean_absolute_difference_as_percent_of_the_mean_size": 20.6, "mean_absolute_difference_in_changes_between_members_as_percent_of_their_mean_size": 3.5}, "CCSD(T) against ωB97M-V": {"on_each_member's_sign": {"agree": 3, "disagree": 0}, "on_each_pair's_order": {"agree": 2, "disagree": 0, "too_close_to_tell": 1}, "mean_difference": 0.02, "mean_absolute_difference_as_percent_of_the_mean_size": 5.2, "mean_absolute_difference_in_changes_between_members_as_percent_of_their_mean_size": 4.2}}}, {"quantity": "the threshold at 0 K of dissociative ionisation, in eV", "methods_and_checks": ["A threshold is the least energy that an electron has to bring for the parts at rest, with no barrier or resonance calculated, and a negative one means that the step gives out energy. Single points in PySCF, in a triple-zeta basis with diffuse functions (quadruple zeta for CCSD(T)), on ωB97X-D3(BJ) structures, with a shared spin–orbit shift and, unless the value is vertical, zero-point energy. A member may never have been made. Each ion has the lowest form that any start reached. Other isomers weren't searched for, and may lie lower. The check that follows covers only the members that are marked as within it. On 16 measured thresholds of dissociative ionisation (of halomethanes, three hydrides and three carbonyls), ωB97M-V is off by a mean of 0.25 eV (2.1%), which passes the limit of 3% that was set beforehand, as do its trends."], "members": [{"member": "e⁻ + GeBr2 → GeBr⁺ + Br + 2 e⁻", "ωB97M-V": 10.59, "PBE0-D3(BJ)": 10.8, "r²SCAN-D4": 10.91, "B2GP-PLYP-D3(BJ)": 10.69, "CCSD(T)": 10.67}, {"member": "e⁻ + GeHBr2 → GeHBr⁺ + Br + 2 e⁻", "ωB97M-V": 11.1, "PBE0-D3(BJ)": 11.26, "r²SCAN-D4": 11.34, "B2GP-PLYP-D3(BJ)": 11.17, "CCSD(T)": 11.2}, {"member": "e⁻ + GeH2Br2 → GeH2Br⁺ + Br + 2 e⁻", "ωB97M-V": 11.18, "PBE0-D3(BJ)": 11.31, "r²SCAN-D4": 11.39, "B2GP-PLYP-D3(BJ)": 11.25, "CCSD(T)": 11.28}], "agreement": {"margin": 0.05, "all methods": {"on_each_member's_sign": {"agree": 3, "disagree": 0}, "on_each_pair's_order": {"agree": 2, "disagree": 0, "too_close_to_tell": 1}}, "PBE0-D3(BJ) against ωB97M-V": {"on_each_member's_sign": {"agree": 3, "disagree": 0}, "on_each_pair's_order": {"agree": 2, "disagree": 0, "too_close_to_tell": 1}, "mean_difference": 0.167, "mean_absolute_difference_as_percent_of_the_mean_size": 1.5, "mean_absolute_difference_in_changes_between_members_as_percent_of_their_mean_size": 13.6}, "r²SCAN-D4 against ωB97M-V": {"on_each_member's_sign": {"agree": 3, "disagree": 0}, "on_each_pair's_order": {"agree": 2, "disagree": 0, "too_close_to_tell": 1}, "mean_difference": 0.257, "mean_absolute_difference_as_percent_of_the_mean_size": 2.3, "mean_absolute_difference_in_changes_between_members_as_percent_of_their_mean_size": 18.6}, "B2GP-PLYP-D3(BJ) against ωB97M-V": {"on_each_member's_sign": {"agree": 3, "disagree": 0}, "on_each_pair's_order": {"agree": 3, "disagree": 0}, "mean_difference": 0.08, "mean_absolute_difference_as_percent_of_the_mean_size": 0.7, "mean_absolute_difference_in_changes_between_members_as_percent_of_their_mean_size": 5.1}, "CCSD(T) against ωB97M-V": {"on_each_member's_sign": {"agree": 3, "disagree": 0}, "on_each_pair's_order": {"agree": 3, "disagree": 0}, "mean_difference": 0.0933, "mean_absolute_difference_as_percent_of_the_mean_size": 0.9, "mean_absolute_difference_in_changes_between_members_as_percent_of_their_mean_size": 3.4}}}, {"quantity": "the threshold at 0 K of dissociative attachment, with the electron on what remains, in eV", "methods_and_checks": ["A threshold is the least energy that an electron has to bring for the parts at rest, with no barrier or resonance calculated, and a negative one means that the step gives out energy. Single points in PySCF, in a triple-zeta basis with diffuse functions (quadruple zeta for CCSD(T)), on ωB97X-D3(BJ) structures, with a shared spin–orbit shift and, unless the value is vertical, zero-point energy. A member may never have been made. Each ion has the lowest form that any start reached. Other isomers weren't searched for, and may lie lower. Thresholds of attachment aren't checked against measurements."], "members": [{"member": "e⁻ + GeBr2 → GeBr⁻ + Br", "ωB97M-V": 2.02, "PBE0-D3(BJ)": 2.06, "r²SCAN-D4": 2.04, "B2GP-PLYP-D3(BJ)": 2.11, "CCSD(T)": 1.97}, {"member": "e⁻ + GeHBr2 → GeHBr⁻ + Br", "ωB97M-V": 0.54, "PBE0-D3(BJ)": 0.72, "r²SCAN-D4": 0.75, "B2GP-PLYP-D3(BJ)": 0.69, "CCSD(T)": 0.55}, {"member": "e⁻ + GeH2Br2 → GeH2Br⁻ + Br", "ωB97M-V": 0.91, "PBE0-D3(BJ)": 1.09, "r²SCAN-D4": 1.08, "B2GP-PLYP-D3(BJ)": 1.1, "CCSD(T)": 1.0}], "agreement": {"margin": 0.05, "all methods": {"on_each_member's_sign": {"agree": 3, "disagree": 0}, "on_each_pair's_order": {"agree": 3, "disagree": 0}}, "PBE0-D3(BJ) against ωB97M-V": {"on_each_member's_sign": {"agree": 3, "disagree": 0}, "on_each_pair's_order": {"agree": 3, "disagree": 0}, "mean_difference": 0.133, "mean_absolute_difference_as_percent_of_the_mean_size": 11.5, "mean_absolute_difference_in_changes_between_members_as_percent_of_their_mean_size": 9.5}, "r²SCAN-D4 against ωB97M-V": {"on_each_member's_sign": {"agree": 3, "disagree": 0}, "on_each_pair's_order": {"agree": 3, "disagree": 0}, "mean_difference": 0.133, "mean_absolute_difference_as_percent_of_the_mean_size": 11.5, "mean_absolute_difference_in_changes_between_members_as_percent_of_their_mean_size": 12.8}, "B2GP-PLYP-D3(BJ) against ωB97M-V": {"on_each_member's_sign": {"agree": 3, "disagree": 0}, "on_each_pair's_order": {"agree": 3, "disagree": 0}, "mean_difference": 0.143, "mean_absolute_difference_as_percent_of_the_mean_size": 12.4, "mean_absolute_difference_in_changes_between_members_as_percent_of_their_mean_size": 6.8}, "CCSD(T) against ωB97M-V": {"on_each_member's_sign": {"agree": 3, "disagree": 0}, "on_each_pair's_order": {"agree": 3, "disagree": 0}, "mean_difference": 0.0167, "mean_absolute_difference_as_percent_of_the_mean_size": 4.3, "mean_absolute_difference_in_changes_between_members_as_percent_of_their_mean_size": 9.5}}}]}